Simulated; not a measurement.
{"formula": "Ga2GeS", "space_group": "I-42d", "property": "infrared spectrum", "method": {"name": "r²SCAN, from the harmonic vibrations at Γ and the Born charges", "program": "dft", "known_error": "In our tests of r²SCAN on 200 measured infrared and Raman lines of 41 crystals, half of the frequencies were within 1.6% and nine in ten within 7%, soft ones worst, but no intensity was compared with a measurement."}, "notes": ["By symmetry, the optical modes are A1 + 3B1, seen in Raman spectra alone; 3B2 + 6E, seen in both Raman and infrared spectra; and 2A2, seen in neither.", "Only a few kinds of bond are examined in naming a mode's motion, so it may also stretch others.", "The lines are at their harmonic, transverse frequencies. Stability away from Γ wasn't calculated. Intensities are areas, averaged over directions and for a mole of the formula as it's written. A relative one has the largest as 100, and is null where symmetry forbids the line. Brackets give the direction of the field that is absorbed. Only the main shares of the kinetic energy are given.", "The remaining notes are on the crystal's structure and ground state.", "The gap in r²SCAN is typically 20 to 30% too narrow, by our tests."], "values": {"infrared_active_lines": 9, "strongest_line_cm-1": 270, "its_intensity_km_per_mol": 811, "total_intensity_km_per_mol": 1407, "highest_polar_longitudinal_frequency_cm-1": 313, "lines": [{"frequency_cm-1": 79, "symmetry": "E (⊥ c)", "relative_intensity": 0, "raman_active": true, "kinetic_energy": "Ga 72%, Ge 22%"}, {"frequency_cm-1": 94, "symmetry": "E (⊥ c)", "relative_intensity": 0, "raman_active": true, "kinetic_energy": "Ga 73%, Ge 25%"}, {"frequency_cm-1": 112, "symmetry": "B2 (∥ c)", "relative_intensity": 0, "raman_active": true, "kinetic_energy": "Ga 75%, Ge 20%"}, {"frequency_cm-1": 113, "symmetry": "B1", "relative_intensity": null, "raman_active": true, "kinetic_energy": "Ga 68%, Ge 30%"}, {"frequency_cm-1": 185, "symmetry": "A2", "relative_intensity": null, "raman_active": false, "kinetic_energy": "Ga 100%"}, {"frequency_cm-1": 193, "symmetry": "A1", "relative_intensity": null, "raman_active": true, "kinetic_energy": "Ga 100%"}, {"frequency_cm-1": 226, "symmetry": "E (⊥ c)", "relative_intensity": 9, "raman_active": true, "kinetic_energy": "Ge 50%, S 43%", "motion": "stretches Ga–Ge"}, {"frequency_cm-1": 230, "symmetry": "B2 (∥ c)", "relative_intensity": 47, "raman_active": true, "kinetic_energy": "S 81%, Ga 16%", "motion": "stretches Ga–S"}, {"frequency_cm-1": 240, "symmetry": "A2", "relative_intensity": null, "raman_active": false, "kinetic_energy": "Ga 100%", "motion": "stretches Ga–Ge"}, {"frequency_cm-1": 246, "symmetry": "B1", "relative_intensity": null, "raman_active": true, "kinetic_energy": "S 94%", "motion": "stretches Ga–S"}, {"frequency_cm-1": 254, "symmetry": "B1", "relative_intensity": null, "raman_active": true, "kinetic_energy": "Ge 63%, Ga 32%", "motion": "stretches Ga–Ge"}, {"frequency_cm-1": 261, "symmetry": "E (⊥ c)", "relative_intensity": 0, "raman_active": true, "kinetic_energy": "S 69%, Ga 19%", "motion": "stretches Ga–S"}, {"frequency_cm-1": 270, "symmetry": "E (⊥ c)", "relative_intensity": 100, "raman_active": true, "kinetic_energy": "S 60%, Ga 28%", "motion": "stretches Ga–S"}, {"frequency_cm-1": 293, "symmetry": "E (⊥ c)", "relative_intensity": 5, "raman_active": true, "kinetic_energy": "Ge 49%, Ga 43%", "motion": "stretches Ga–Ge"}, {"frequency_cm-1": 299, "symmetry": "B2 (∥ c)", "relative_intensity": 11, "raman_active": true, "kinetic_energy": "Ga 52%, Ge 47%", "motion": "stretches Ga–Ge"}]}, "structure": {"cell": {"a": 5.582, "c": 11.331}, "sites": [["Ga", "8d", 0.2438, 0.25, 0.125], ["Ge", "4a", 0, 0, 0], ["S", "4b", 0, 0, 0.5]], "relaxed_in": "r²SCAN", "starting_structure": "a calculated one from the Alexandria database"}, "ground_state": {"method": "r²SCAN", "program": "dft", "energy_above_hull_meV_per_atom": 11, "magnetic_order": "none"}, "notes_on_the_results": {"notes": ["The Born charges, as means over directions and each element's atoms, are 2.11 for Ga, −0.91 for Ge and −3.31 for S."]}, "run_times": {"this_property": ["r²SCAN DFPT Γ-point phonons, permittivity and Born charges with their ground state (8 atoms, 147 k-points, 980-point k-mesh for the density and further k-points of its own for the field's response): 72 s on 16 vCPUs (AMD EPYC)."]}}